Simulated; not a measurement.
{"title": "The residual resistivity of amorphous Ru2Al3", "composition, at.%": {"Ru": 40.0, "Al": 60.0}, "the perfect crystal": "Ru2Al3 (Os2Al3 type), I4/mmm (139)", "series": ["The residual resistivity of amorphous Ru–Al", "The residual resistivity of Ru2Al3 (Os2Al3 type) as it loses its order", "The residual resistivity of amorphous aluminides"], "method": "The Kubo–Greenwood formula, summed by our own script on the levels and velocities of plane-wave PAW DFT in VASP 6.6.1, in r²SCAN, PBEsol and LDA, all on structures that PBEsol relaxed at 400 eV on 2×2×2 k-points. Each method has one self-consistent run on each cell, on 8 other inequivalent k-points, at 400 eV, with a Gaussian smearing of 0.1 eV and the PBE PAW datasets Al and Ru. The runs have no spin, and no moments were tried. A periodic cell conducts perfectly by itself, so each one's conductivity, as a mean over directions, was summed with an added scattering rate η of 0.1 to 0.5 eV (a Lorentzian's half width), and fitted to 1/(ρ + aη) + cη. The result is the cells' mean ρ, and the extrapolation is our own. The atoms are at rest, so it leaves out phonons, as well as grain boundaries, surfaces, spin–orbit coupling and localisation beyond the cell.", "structures found by": "Three glasses of 140 atoms in a cube were quenched on the learned potential PET-MAD-XS, which has no spin, with every mass set to 40 u. Each random packing was held at 4200 K for 4 ps, cooled to 1260 K at a fixed volume, in 20 ps, and then further at zero pressure. The learned potential PET-MAD relaxed its atoms, and PBEsol then relaxed those and its volume. That is a far faster quench than any real one, and a deposited film may be less dense, differently ordered, partly crystalline or of several phases.", "our tests": "We haven't tested the size of the glass's cell, or the speed of its quench.", "lab check": "This method missed its lab check on glasses. r²SCAN (or PBEsol, for one with moments) was off by a factor of 1.5 on average, where our limit for passing is 1.35, against the measured resistivities of 14 amorphous alloys of transition metals with Si, Al or N. It was too low for 12 of them, and sevenfold too low for the richest in Si. It also put two of Ti with Si in the wrong order, among three pairs that differ only in composition. All were of two elements, only one had N, and none had Cu, Ru, Rh, Ir, B, C, O or two transition metals.", "doubts": ["Some of these results are doubtful; see the notes after them."], "results": {"r²SCAN": {"the residual resistivity, in µΩ·cm": 354, "the same from each cell alone, µΩ·cm": [371, 332, 361], "the same from η of 0.2 to 0.6 eV, µΩ·cm": 338, "states at the Fermi level, per eV and atom": 0.4, "the perfect crystal's states there": 0.24, "energy over the perfect crystal, eV per atom": 0.303}, "PBEsol": {"the residual resistivity, in µΩ·cm": 316, "the same from each cell alone, µΩ·cm": [329, 299, 320], "the same from η of 0.2 to 0.6 eV, µΩ·cm": 304, "states at the Fermi level, per eV and atom": 0.45, "the perfect crystal's states there": 0.26, "energy over the perfect crystal, eV per atom": 0.28}, "LDA": {"the residual resistivity, in µΩ·cm": 311, "the same from each cell alone, µΩ·cm": [324, 296, 315], "the same from η of 0.2 to 0.6 eV, µΩ·cm": 300, "states at the Fermi level, per eV and atom": 0.45, "the perfect crystal's states there": 0.26, "energy over the perfect crystal, eV per atom": 0.282}}, "the methods' range, as % of their mean": 13, "each element's rough share of the states at the Fermi level within the atoms' spheres, in r²SCAN, %": {"Ru": 93, "Al": 7}, "the relaxed cells, in PBEsol": {"density, g/cm³": 6.59, "the perfect crystal's density, g/cm³": 6.97, "swelling over the perfect crystal with as many atoms, % by volume (unsure by 0.5 points or more)": 5.8, "shortest and typical distance from an atom of the first element to the nearest of the second, Å": {"Ru–Ru": [2.39, 2.86], "Ru–Al": [2.33, 2.46], "Al–Al": [2.44, 2.61]}}, "the first cell": {"vectors, Å": [[12.596, 0.0, 0.0], [0.0, 12.596, 0.0], [0.0, 0.0, 12.596]], "atoms, Å": [["Al", 2.85, 6.51, 11.64], ["Al", 8.24, 10.72, 3.84], ["Al", 7.29, 12.3, 9.97], ["Al", 9.93, 8.16, 11.46], ["Al", 8.39, 6.37, 0.57], ["Al", 4.45, 6.58, 3.48], ["Al", 0.1, 5.74, 5.29], ["Al", 6.09, 5.91, 12.01], ["Al", 11.41, 9.22, 5.5], ["Al", 9.16, 0.88, 3.48], ["Al", 0.44, 8.2, 1.29], ["Al", 6.56, 2.2, 3.14], ["Al", 8.95, 12.26, 6.06], ["Al", 10.95, 6.64, 9.4], ["Al", 9.47, 4.09, 9.77], ["Al", 12.32, 4.56, 2.76], ["Al", 11.08, 10.58, 12.22], ["Al", 8.59, 2.32, 5.73], ["Al", 3.95, 10.68, 11.59], ["Al", 6.39, 3.93, 6.0], ["Al", 11.42, 0.88, 5.22], ["Al", 8.71, 5.88, 7.99], ["Al", 6.76, 11.06, 12.32], ["Al", 2.48, 1.59, 3.88], ["Al", 2.85, 10.19, 1.48], ["Al", 11.68, 0.46, 10.84], ["Al", 10.36, 4.14, 6.93], ["Al", 4.13, 0.07, 5.75], ["Al", 5.52, 9.43, 1.5], ["Al", 0.32, 4.93, 10.63], ["Al", 6.67, 4.37, 9.87], ["Al", 11.68, 2.81, 9.17], ["Al", 1.03, 11.27, 11.95], ["Al", 3.73, 2.69, 10.09], ["Al", 4.21, 5.12, 5.68], ["Al", 3.25, 1.25, 12.27], ["Al", 3.27, 4.26, 3.26], ["Al", 3.2, 9.96, 5.65], ["Al", 6.52, 4.2, 1.36], ["Al", 9.15, 0.25, 11.99], ["Al", 11.01, 12.36, 1.71], ["Al", 2.06, 10.45, 9.53], ["Al", 1.33, 9.04, 3.6], ["Al", 6.01, 1.85, 9.15], ["Al", 2.14, 0.11, 1.68], ["Al", 7.07, 12.37, 2.12], ["Al", 0.01, 8.77, 10.35], ["Al", 7.74, 10.42, 8.34], ["Al", 1.56, 2.76, 1.59], ["Al", 11.09, 2.33, 1.74], ["Al", 6.27, 7.47, 9.73], ["Al", 0.33, 7.35, 7.43], ["Al", 10.01, 11.89, 8.64], ["Al", 8.16, 8.72, 1.88], ["Al", 0.45, 11.45, 4.67], ["Al", 2.75, 2.91, 6.43], ["Al", 0.9, 2.36, 11.13], ["Al", 9.2, 7.93, 4.69], ["Al", 0.56, 10.0, 7.49], ["Al", 6.64, 6.49, 5.03], ["Al", 3.28, 7.65, 1.36], ["Al", 4.64, 0.6, 3.21], ["Al", 3.65, 0.67, 8.52], ["Al", 10.64, 9.31, 8.24], ["Al", 3.65, 8.36, 9.93], ["Al", 8.31, 3.92, 12.15], ["Al", 8.47, 3.85, 3.37], ["Al", 6.05, 1.36, 0.31], ["Al", 9.26, 1.6, 9.44], ["Al", 10.81, 9.54, 2.36], ["Al", 1.42, 5.58, 0.98], ["Al", 0.25, 0.36, 8.22], ["Al", 2.45, 4.72, 9.14], ["Al", 6.53, 10.53, 5.97], ["Al", 2.62, 7.41, 5.42], ["Al", 7.32, 8.1, 6.92], ["Al", 6.08, 1.56, 6.71], ["Al", 4.7, 9.79, 7.97], ["Al", 10.36, 5.58, 4.19], ["Al", 0.02, 2.99, 6.56], ["Al", 4.02, 6.64, 7.85], ["Al", 10.51, 5.25, 11.87], ["Al", 10.96, 6.65, 1.5], ["Al", 5.26, 10.86, 3.68], ["Ru", 2.01, 5.44, 6.82], ["Ru", 10.73, 3.12, 4.42], ["Ru", 11.73, 7.57, 3.66], ["Ru", 6.73, 0.23, 4.75], ["Ru", 12.34, 4.98, 8.17], ["Ru", 0.2, 0.91, 0.39], ["Ru", 10.59, 7.07, 6.73], ["Ru", 8.49, 4.98, 5.62], ["Ru", 4.53, 5.61, 10.07], ["Ru", 10.33, 1.52, 7.31], ["Ru", 6.35, 5.9, 7.64], ["Ru", 2.51, 8.59, 7.65], ["Ru", 6.17, 6.99, 1.7], ["Ru", 7.82, 3.29, 7.97], ["Ru", 12.03, 10.97, 9.69], ["Ru", 1.85, 6.41, 3.26], ["Ru", 1.31, 0.92, 5.93], ["Ru", 8.47, 1.88, 1.26], ["Ru", 1.89, 0.19, 10.24], ["Ru", 4.65, 3.68, 7.85], ["Ru", 7.56, 1.98, 11.0], ["Ru", 5.01, 0.27, 10.79], ["Ru", 8.6, 8.19, 9.05], ["Ru", 11.46, 11.45, 6.68], ["Ru", 8.43, 6.14, 10.66], ["Ru", 8.33, 6.42, 3.04], ["Ru", 9.04, 9.81, 6.28], ["Ru", 4.08, 5.28, 1.1], ["Ru", 12.43, 3.93, 0.26], ["Ru", 1.23, 3.58, 4.46], ["Ru", 9.01, 11.03, 1.25], ["Ru", 2.01, 8.89, 11.95], ["Ru", 9.0, 10.52, 10.72], ["Ru", 5.96, 4.66, 3.61], ["Ru", 4.58, 2.55, 4.82], ["Ru", 1.59, 2.54, 8.61], ["Ru", 5.26, 3.48, 11.92], ["Ru", 0.38, 10.77, 1.77], ["Ru", 2.4, 11.65, 7.25], ["Ru", 10.61, 11.36, 4.01], ["Ru", 10.46, 2.5, 11.57], ["Ru", 2.61, 4.01, 11.87], ["Ru", 4.66, 11.96, 1.13], ["Ru", 4.99, 8.16, 6.0], ["Ru", 3.86, 8.85, 3.48], ["Ru", 4.2, 2.58, 1.72], ["Ru", 6.06, 9.98, 10.16], ["Ru", 12.24, 6.96, 11.87], ["Ru", 0.19, 0.98, 3.22], ["Ru", 5.73, 12.02, 7.89], ["Ru", 7.44, 8.52, 12.04], ["Ru", 1.54, 6.93, 9.6], ["Ru", 6.76, 8.74, 4.05], ["Ru", 4.93, 8.07, 11.96], ["Ru", 9.85, 4.44, 1.53], ["Ru", 2.71, 11.52, 3.75]]}, "notes_on_the_results": {"doubts": ["Above about 300 µΩ·cm, localisation and the functionals' too small gaps matter, so the true value may be far higher."]}, "run_times": ["melting and quenching, on the learned potential PET-MAD-XS, 3 runs (140 atoms): 737 to 1,123 s each on 4 vCPUs (AMD EPYC, Intel Xeon).", "relaxations with the learned potential PET-MAD, and not DFT, 4 runs (140 to 200 atoms): 20 to 25 s each on 4 vCPUs (AMD EPYC, Intel Xeon).", "PBEsol relaxation, in VASP, 5 runs (140 to 200 atoms): 226 to 903 s each on 32 vCPUs (AMD EPYC, Intel Xeon).", "r²SCAN single point with optical matrix elements, in VASP, 6 runs (140 to 200 atoms): 899 to 1,759 s each on 32 vCPUs (AMD EPYC).", "PBEsol single point with optical matrix elements, in VASP, 6 runs (140 to 200 atoms): 365 to 1,233 s each on 32 vCPUs (AMD EPYC, Intel Xeon).", "LDA single point with optical matrix elements, in VASP, 6 runs (140 to 200 atoms): 444 to 1,237 s each on 32 vCPUs (AMD EPYC, Intel Xeon)."]}